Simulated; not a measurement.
{"formula": "Mo2Se3S", "space_group": "P3m1", "property": "refractive index and optical absorption", "method": {"name": "r²SCAN+rVV10 by independent particles, moved to HSE06's gap, without excitons, local fields, phonons or spin–orbit coupling", "program": "dft", "known_error": "In our tests on 54 crystals with direct gaps over 1.2 eV, it missed the refractive index measured below the gap by 3% on average, while Abbe numbers were about a quarter too high, and absorption near the edge was often only half the measured."}, "notes": ["Local fields would lower the index and the absorption most for light polarised perpendicular to its layers. In our tests on four layered semiconductors, that index less the one within the layers was 0.2 to 0.6 too high, so a large birefringence may be half the real one, and a small one many times too small or of the wrong sign.", "The onsets share the error of HSE06's gap. In our tests on 150 semiconductors to which it gave 1 to 4 eV, HSE06 missed the measured gap by 0.3 eV on average, and was up to about 1 eV too narrow in ionic ones."], "caution": "Some of these results are doubtful; see the notes after them.", "structure": {"cell": {"a": 3.271, "c": 12.923}, "sites": [["Mo", "1a", 0, 0, 0], ["Mo", "1b", "1/3", "2/3", 0.4902], ["Se", "1a", 0, 0, 0.361], ["Se", "1a", 0, 0, 0.6193], ["Se", "1b", "1/3", "2/3", 0.8699], ["S", "1b", "1/3", "2/3", 0.117]], "relaxed_in": "r²SCAN+rVV10", "starting_structure": "a calculated one from the Open Quantum Materials Database"}, "values": {"refractive_index_at_long_wavelengths": 3.59, "electronic_permittivity": 12.9, "refractive_index_at_589_nm": 4.42, "refractive_index_at_589_nm_by_polarisation": {"across c": 4.86, "along c": 3.41}, "birefringence_at_long_wavelengths": 0.768, "birefringence_at_589_nm": 1.453, "abbe_number": null, "onset_of_direct_absorption_at_1_per_μm_eV": 1.87, "onset_above_band_gap_eV": 0.65, "onset_of_direct_absorption_at_10_per_μm_eV": 1.99, "direct_absorption_at_589_nm_per_μm": 14, "efficiency_of_an_ideal_solar_cell_0.5_μm_thick_by_direct_absorption_percent": 16.6}, "ground_state": {"method": "r²SCAN+rVV10", "program": "dft", "energy_above_hull_meV_per_atom": 7, "magnetic_order": "none"}, "notes_on_the_results": {"notes": ["Every transition is moved up by 0.30 eV, which makes the least direct gap 1.50 eV, as in HSE06. The band gap in HSE06 is 1.22 eV, and without phonons nothing is absorbed between the two.", "The transition across r²SCAN+rVV10's least direct gap, at K, is weak: its Kane energy 2|p|²/m is 0.09 eV, as a mean over polarisations (0.14 across c and 0.00 along c). The first transition at that point whose mean Kane energy is 1 eV or more lies 0.41 eV higher.", "Direct absorption that is under 1 per μm, but can still matter in a thick piece, begins at the least direct gap of 1.50 eV.", "Some polarisation reaches 1 per μm at 1.87 eV, and at 2.46 eV all of them do, a spread of 0.60 eV. By axis, it is first reached at 1.87 eV across c and 2.46 eV along c.", "Up to 8 eV, the mean ε₂, smoothed, has peaks of 19 at 2.9 eV, 15 at 4.6 eV and 14 at 5.6 eV.", "Light of 589 nm lies above the direct gap, so the index there is the real part of a complex one, which we haven't tested and which can change fast with the wavelength. The mean index rises by 0.1669 from 656 to 486 nm, for an Abbe number of 20.5, which doesn't count, since the crystal absorbs at or near those wavelengths.", "Sunlight (AM1.5G) offers 39.2 mA/cm² above the band gap of 1.22 eV, of which a film 500 nm thick on a mirror, with no reflection at its front, absorbs 20.0 by direct transitions. With only the radiative loss of a perfect absorber with that gap, a film's efficiency would be 16.6%.", "The remaining notes are on the crystal's structure and ground state.", "At its size, the gap in r²SCAN+rVV10 is typically 20 to 40% too narrow, by our tests, and can be under half the real one."]}, "run_times": {"this_property": ["HSE06 single point with band energies (6 atoms, 144 k-points, bands at 3 k-points): 28 s on 16 vCPUs (AMD EPYC).", "HSE06 single point (6 atoms, 144 k-points): 29 s on 16 vCPUs (AMD EPYC).", "r²SCAN+rVV10 single point with independent-particle optics, 2 runs (6 atoms, 288 k-points): 21 s (1 k-point for the optics, 20 empty bands) and 3.9 min (34 empty bands) on 4 vCPUs (AMD EPYC).", "Together these used 32 vCPU-minutes."]}}